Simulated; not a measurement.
{"step": "CH3NH* → CH3N* + H*", "face": "CoAl(110)", "about": "Part of a network of reactions for the thermal atomic layer deposition of CoAl on itself. The slab was cut from the crystal at rev-vdW-DF2's lattice (a = 2.839 Å), and is 6.2 Å thick, with its lowest 50% of atoms held and Al and Co outermost. It's the face that NiAl and RhAl have lowest in rev-vdW-DF2, and its surface energy is 5% above that of CoAl's own lowest, (210), at the middle of the film's range of chemical potentials. In rev-vdW-DF2's tests of this slab with Cl, CO and an adatom, a finer k-mesh than the energies' moved an energy of adsorption by up to 0.02 eV (0.8%), a wider cell (where the site was the same) by 0.006 eV (0.3%), and more held layers by 0.04 eV (1.9%), where the percentages are of those energies' mean size. The clean slab has no moment in rev-vdW-DF2, but r²SCAN+rVV10 has a magnetic state that is 41 meV an atom lower, which isn't used.", "method": "Plane-wave PAW DFT in our DFT code. rev-vdW-DF2 made the structures and vibrations, from starts that learned potentials proposed, and r²SCAN+rVV10, optB88-vdW and RPBE are single points on those structures. optB88-vdW is close kin to rev-vdW-DF2, so their agreement shows little, and RPBE has no dispersion, so it binds large fragments too weakly. A star marks what is adsorbed. Each fragment is alone in its cell on a clean face, where a film that grows is crowded and rough. Energies are electronic, with no zero-point energy unless they say so. The slab is Al32Co32, with its lowest 32 atoms held, in a cell of 0.91 nm² by 22.5 Å, with a dipole correction. Its k-mesh is 2×2 shifted for structures and 3×3 shifted for energies, which are extrapolated from a Gaussian smearing of 0.2 eV. Each energy had a search for lower electronic states. rev-vdW-DF2's also tested for a magnet, and the other methods have spin only where it found one. Wavenumbers are with the slab held still, so by the reduced mass the stretch of a bond to one of its atoms is too low, by up to about half where that atom is much the lighter. Reactants and products are each at their lowest found, and apart, from runs that aren't among those timed here. Atoms count as bonded within 1.22 times the sum of their covalent radii plus 0.1 Å, and hollows of different stacking aren't told apart.", "search": "The learned potential PET-MAD began 18 scans and 40 guesses with the bonds half made, and refined the lowest, which it also tried at 24 other places. Another learned potential climbed from 32 copies of the lowest tops. DFT tried 2 of the lowest paths, and a lower one may exist. Moves between sites and conformers are taken to be faster than the step. One calculator jumped between all these structures, which is the likely cause of any warning on its trajectory's energy.", "known_errors": ["Against 15 barriers of small molecules on Ru, Rh, Ir and NiAl, derived from measurements (three are those of functionals that match molecular beams, one of them RPBE), the mean absolute error was 0.41 eV (46% of the mean size) in rev-vdW-DF2, 0.50 (55%) in r²SCAN+rVV10, 0.35 (39%) in optB88-vdW and 0.16 (18%) in RPBE. On average rev-vdW-DF2 put the 7 from the gas 0.56 eV (77%) too low, the 5 splittings on the surface 0.29 eV (31%) too low and the 3 recombinations 0.28 eV (22%) too high. In rev-vdW-DF2, 29 differences between them of over 0.2 eV (0.87 on average) were 58% off, and 86% had the right sign. So rev-vdW-DF2 missed our pass mark (0.2 eV and 25%, with differences under 50% off and 85% right in sign). RPBE met it. Trends between faces are barely tested. No measured case had a halogen, a precursor or a large ligand, or was on Mo or a silicide.", "A random 162 steps were searched again on PET-MAD alone, about three times as hard and from another seed. In rev-vdW-DF2 its top was over 0.1 eV lower (about 14% of a typical barrier) in 24, and that much higher in 11. Only 10 of the lower ones were converged saddles that lead to the products, and those were at most 0.5 eV lower.", "As a test of the program alone, VASP made r²SCAN+rVV10 single points on the same structures for 1099 steps of smaller fragments without spin. Its barriers differed from our DFT code's by a mean 0.004 eV (0.6% of their mean size), and by at most 0.03."], "outcome": "The top is a saddle that was converged on DFT's forces, with a negative curvature along its mode. DFT relaxations from its two sides gave the structures before and after it. Those could stop at 0.05 eV/Å, so either may be a shelf and no true minimum.", "top_above_the_reactants_eV": {"rev-vdW-DF2": 0.42, "r²SCAN+rVV10": 0.45, "optB88-vdW": 0.48, "RPBE": 0.54, "range": "0.12 eV, 25% of their mean size (0.06 eV without RPBE)"}, "reaction_energy_eV": {"rev-vdW-DF2": -0.8, "r²SCAN+rVV10": -0.81, "optB88-vdW": -0.74, "RPBE": -0.67, "range": "0.14 eV, 19% of their mean size (0.07 eV without RPBE)", "signs": "agree"}, "rates": {"about": "By transition-state theory, at kT/h over the highest in free energy of the top and the two sides, with no tunnelling, diffusion or count of equivalent paths. Where two fragments meet, a constant is per site, and is to be multiplied by both coverages. The adsorbate's atoms vibrate harmonically on a rigid slab, with imaginary modes and those under 50 cm⁻¹ raised to that, which understates the entropy of what is loosely bound.", "°C": [200, 300, 400], "forward": {"rev-vdW-DF2_zero_point_change_to_the_top_eV": -0.16, "rev-vdW-DF2_prefactor_over_the_top_at_300_°C_per_s": "8.8e+12", "log10_rate_constant_per_s": {"rev-vdW-DF2": [10.1, 10.6, 11.1], "r²SCAN+rVV10": [9.8, 10.4, 10.9], "optB88-vdW": [9.4, 10.1, 10.6], "RPBE": [8.9, 9.6, 10.2], "range": [1.2, 1.0, 0.9], "range_without_RPBE": [0.7, 0.5, 0.5]}}, "backward": {"rev-vdW-DF2_zero_point_change_to_the_top_eV": 0.0, "rev-vdW-DF2_prefactor_over_the_top_at_300_°C_per_s": "9.0e+12", "log10_rate_constant_per_s": {"rev-vdW-DF2": [0.0, 2.3, 3.9], "r²SCAN+rVV10": [-0.4, 2.0, 3.7], "optB88-vdW": [-0.1, 2.2, 3.8], "RPBE": [0.1, 2.4, 4.0], "range": [0.5, 0.4, 0.3], "range_without_RPBE": [0.4, 0.3, 0.2]}}}, "in_rev-vdW-DF2": {"apart": {"CH3NH*": "N to 1 Al and 1 Co", "CH3N*": "N to 1 Al and 2 Co", "H*": "H to 2 Co"}, "along_the_path": {"before": {"eV_against_the_top_on_the_structures_mesh": -0.44, "parting_N5–H6_Å": 1.03, "bonded": "N to 1 Al and 1 Co"}, "top": {"eV_against_the_top_on_the_structures_mesh": 0.0, "parting_N5–H6_Å": 1.39, "bonded": "N to 1 Al and 2 Co; H to 1 Co"}, "after": {"eV_against_the_top_on_the_structures_mesh": -1.15, "parting_N5–H6_Å": 2.87, "bonded": "N to 1 Al and 2 Co; H to 2 Co"}}, "at_the_top": {"bonds_to_the_slab_Å": {"N5–Al(s)": [1.89], "N5–Co(s)": [1.96, 2.03], "H6–Co(s)": [1.53]}, "own_bonds_Å": {"C1–H2": 1.1, "C1–H3": 1.1, "C1–H4": 1.1, "C1–N5": 1.48}, "bader_charge_e": -0.85, "bader_charges_e": {"C1": 0.33, "H2": 0.01, "H3": 0.02, "H4": 0.01, "N5": -1.29, "H6": 0.06}, "work_function_eV": {"clean": 5.0, "with_it": 4.51}, "d_band_centre_of_the_bonded_atoms_when_clean_eV": -0.72, "largest_move_of_a_slab_atom_Å": 0.19, "wavenumbers_cm-1": "950i 122 153 211 310 330 449 510 1019 1094 1109 1393 1422 1436 1918 2903 2970 3007", "structure_Å": "C1 0.00 0.00 2.60; H2 -0.84 -0.34 3.23; H3 0.18 1.06 2.81; H4 0.90 -0.57 2.88; N5 -0.31 -0.15 1.17; H6 -0.84 -1.43 1.34; Al(s) -1.56 0.72 0.04; Co(s) 1.03 0.42 -0.14; Co(s) -0.45 -1.71 -0.12"}}, "run_times": ["a search for a fragment's poses with the learned potential PET-MAD (70 atoms): 157 s on 16 vCPUs (AMD EPYC).", "a search for a step's saddles with the learned potential PET-MAD (70 atoms): 381 s on 16 vCPUs (Intel Xeon).", "rev-vdW-DF2 search for a saddle and its ends in our DFT code, with the learned potential PET-MAD choosing the steps (70 atoms): 613 s on 16 vCPUs (AMD EPYC).", "rev-vdW-DF2 relaxation of a slab in our DFT code (64 atoms): 17 s on 16 vCPUs (AMD EPYC).", "rev-vdW-DF2 single point on a slab in our DFT code, with a search for lower electronic states, 3 runs (64 to 70 atoms): 11 to 552 s each on 16 vCPUs (AMD EPYC).", "r²SCAN+rVV10 single point on a slab in our DFT code, with a search for lower electronic states, 2 runs (64 to 70 atoms): 62 to 118 s each on 16 vCPUs (AMD EPYC).", "optB88-vdW single point on a slab in our DFT code, with a search for lower electronic states, 2 runs (64 to 70 atoms): 23 to 47 s each on 16 vCPUs (AMD EPYC).", "RPBE single point on a slab in our DFT code, with a search for lower electronic states, 2 runs (64 to 70 atoms): 15 to 30 s each on 16 vCPUs (AMD EPYC).", "searches for saddles and their ends with a learned potential, and not DFT (70 atoms): 17 s on one shared H100.", "rev-vdW-DF2 force constants of an adsorbate by finite differences in our DFT code (70 atoms): 475 s on 16 vCPUs (AMD EPYC)."]}